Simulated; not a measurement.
{"material": "amorphous Ta₇₀Al₃₀ oxide", "family": "optical oxide films and glasses", "design": {"base": "Ta", "second": "Al", "second_percent": 30, "third": null, "third_percent": 0, "fourth": null, "fourth_percent": 0}, "nominal_atomic_percent": {"Al": 9.38, "O": 68.75, "Ta": 21.88}, "method": "One cell of this glass, which learned potentials quenched from the melt and DFT then relaxed. One cell's values scatter about the glass's. Springs kept the hot anions from pairing. So fast a quench leaves more disorder than a real glass has, and the composition may really crystallise or unmix. VASP then calculated the cells in r²SCAN+rVV10 at one k-point, without spin. A cell counts as relaxed if no force is over 0.15 eV/Å. A learned potential proposes how the ions follow a strain or a field, and directions in which it slides are pinned. That can leave one cell's modulus a fifth too high. The moduli are Voigt's averages, an upper bound. Neighbours are counted within 1.32 times the cation's usual distance to its three nearest anions, and their means are over the cations. The mean bond length averages each kind of bond's median. The formation energy is from the elements' crystals and molecules, whose runs had their own cutoff and k-meshes, with no correction. The electrons' responses are plain r²SCAN's. The spectrum is of independent electrons on a finer mesh, with the empty bands raised by HSE06's shift. Tauc's line is fitted where α is 30,000 to 200,000 per cm, and no gap is given where it ends well below the cells' lowest transitions. The index is at 633 nm, from ε∞ in a finite field, with that spectrum's dispersion.", "check_against_measurements": {"summary": "Against measurements on dense films and bulk glasses of oxides and oxynitrides, this method's mean error, and its root-mean-square error in a change, were: density 1% low and 5% (45 cases); Young's modulus 18% low and 21% (29 cases); index 1% high and 3% (34 cases); dielectric constant κ 3% low and 37% (76 cases); Tauc gap 13% low and 23% (31 cases, and 1 with no value). Over amorphous materials of all sorts, they were 1% high and 2% for 50 bond lengths, and 1% high and 13% for 53 coordination numbers. No formation energy or thermal conductivity was compared.", "properties": {"density": {"bar": "met", "least_change_taken_as_resolved": "12%"}, "Young's modulus": {"bar": "missed, with an error in a change of 21% (23% among films), against a bar of 11% and 64% for predicting no change", "least_change_taken_as_resolved": "26%"}, "refractive index": {"bar": "missed, with an error in a change of 4.1% among films, against a bar of 3.5% and 19% for predicting no change", "least_change_taken_as_resolved": "7%"}, "dielectric constant κ": {"bar": "missed, with an error in a change of 37% (45% among films), against a bar of 15% and 90% for predicting no change", "least_change_taken_as_resolved": "57%"}, "Tauc gap": {"bar": "missed, with an error in a change of 23%, against a bar of 9% and 39% for predicting no change", "least_change_taken_as_resolved": "26%"}, "mean bond length": {"bar": "missed, with an error in a change of 2.7% among films, against a bar of 2% and 22% for predicting no change", "least_change_taken_as_resolved": "4%"}, "mean coordination number": {"bar": "missed, with an error in a change of 13% (15% among films), against a bar of 10% and 69% for predicting no change", "least_change_taken_as_resolved": "17%"}}}, "atoms_in_the_cell": {"Al": 10, "O": 70, "Ta": 22}, "density_g_per_cm3": 6.614, "youngs_modulus_gpa": 104.061, "mean_coordination": 5.25, "mean_bond_length_angstrom": 1.914, "formation_energy_ev_per_atom": -3.062, "static_dielectric_constant": 14.636, "refractive_index": 1.999, "tauc_gap_ev": 4.638, "bulk_modulus_gpa": 73.559, "shear_modulus_gpa": 41.156, "electronic_dielectric_constant": 3.849, "hse06_gap_between_levels_at_gamma_ev": 4.291, "failures": [], "structure_from_the_learned_potential": {"cubic_cell_side_angstrom": 11.18, "positions_angstrom": {"Al": [[4.654, 6.537, 3.718], [1.308, 10.357, 3.886], [7.696, 0.093, 8.703], [8.976, 0.219, 0.328], [5.014, 1.845, 10.269], [10.927, 0.496, 6.053], [0.24, 2.462, 3.803], [2.696, 8.025, 8.321], [3.538, 0.014, 0.894], [8.271, 5.672, 5.162]], "O": [[4.299, 1.048, 4.087], [0.488, 5.992, 2.448], [4.953, 5.63, 5.215], [1.539, 3.76, 4.349], [9.711, 2.853, 3.415], [2.671, 4.48, 7.462], [7.779, 9.17, 5.977], [7.073, 4.921, 11.109], [1.244, 7.599, 0.138], [8.212, 1.283, 1.466], [4.83, 5.336, 8.441], [8.934, 0.902, 9.837], [9.42, 0.106, 5.216], [9.815, 6.089, 10.815], [7.898, 4.002, 5.474], [4.302, 5.099, 10.915], [0.13, 2.136, 5.568], [1.238, 8.809, 7.873], [7.206, 1.476, 4.34], [2.777, 1.602, 0.946], [7.016, 10.059, 3.542], [8.002, 7.207, 9.477], [7.178, 6.586, 4.213], [0.683, 2.834, 8.145], [5.381, 5.998, 2.249], [10.881, 0.368, 7.872], [4.207, 0.194, 10.469], [3.009, 9.877, 3.927], [0.904, 10.253, 10.068], [5.541, 10.739, 5.547], [11.042, 6.271, 8.386], [5.627, 2.593, 6.52], [10.06, 8.358, 7.295], [5.235, 8.266, 3.724], [0.803, 0.813, 3.162], [3.506, 7.569, 6.847], [0.184, 1.855, 10.718], [10.588, 11.001, 0.965], [6.548, 9.726, 8.461], [7.489, 0.796, 7.008], [6.387, 7.35, 7.227], [10.373, 8.621, 10.127], [9.872, 6.055, 4.566], [4.819, 10.631, 1.889], [0.78, 3.06, 2.054], [1.458, 4.606, 10.392], [3.844, 2.837, 9.417], [9.232, 2.485, 7.534], [7.496, 7.626, 1.404], [2.922, 6.203, 3.569], [9.53, 3.722, 9.823], [0.288, 4.964, 6.282], [3.535, 4.09, 2.035], [0.629, 9.051, 2.824], [10.146, 8.127, 1.348], [8.715, 6.461, 6.726], [4.008, 0.121, 7.491], [0.845, 10.518, 5.508], [5.481, 2.623, 0.527], [6.203, 0.942, 9.297], [7.41, 4.265, 8.297], [8.878, 9.926, 8.469], [0.471, 7.642, 5.073], [6.903, 3.808, 2.436], [2.359, 6.564, 9.207], [9.082, 8.33, 3.601], [8.207, 9.829, 0.03], [3.864, 8.958, 9.222], [1.973, 10.445, 1.189], [2.796, 2.116, 6.126]], "Ta": [[10.369, 2.174, 9.113], [4.762, 10.285, 3.721], [7.516, 2.958, 6.94], [7.619, 10.979, 5.278], [8.279, 5.174, 9.831], [0.585, 6.219, 10.105], [7.256, 8.129, 3.195], [4.879, 6.362, 6.905], [7.994, 2.414, 2.908], [0.509, 9.314, 0.589], [8.055, 8.322, 7.603], [1.996, 4.794, 2.842], [10.69, 6.656, 6.413], [1.426, 3.448, 6.522], [10.803, 7.458, 3.347], [8.769, 8.06, 0.003], [4.428, 1.28, 5.94], [3.278, 4.608, 9.392], [5.321, 4.421, 1.202], [4.852, 10.458, 8.877], [10.989, 9.739, 8.579], [0.982, 1.368, 1.211]]}}, "structure_relaxed_by_dft": {"cubic_cell_side_angstrom": 11.048, "positions_angstrom": {"Al": [[4.363, 6.419, 3.709], [1.248, 10.196, 3.912], [7.615, 0.077, 8.596], [8.87, 0.295, 0.304], [5.003, 1.863, 10.156], [10.811, 0.622, 6.013], [0.298, 2.482, 3.762], [2.56, 7.843, 8.117], [3.569, 11.034, 0.9], [8.288, 5.507, 5.215]], "O": [[4.275, 1.0, 3.913], [0.289, 5.887, 2.325], [4.672, 5.351, 5.064], [1.476, 3.872, 4.256], [9.656, 2.88, 3.412], [3.115, 4.482, 7.286], [7.622, 8.99, 5.893], [6.958, 4.858, 11.0], [1.268, 7.474, 0.188], [8.165, 1.414, 1.422], [4.866, 5.488, 8.67], [8.873, 0.957, 9.687], [9.362, 0.101, 5.116], [9.597, 6.032, 10.818], [7.895, 3.817, 5.36], [4.165, 5.133, 11.007], [0.207, 2.265, 5.551], [0.991, 8.351, 7.598], [7.105, 1.362, 4.182], [2.871, 1.589, 1.069], [6.894, 9.713, 3.473], [7.827, 7.111, 9.368], [7.097, 6.3, 4.296], [0.798, 3.062, 8.029], [5.432, 6.174, 2.318], [10.778, 0.413, 7.816], [4.199, 0.217, 10.344], [2.938, 9.722, 3.888], [0.964, 9.997, 9.801], [5.506, 10.609, 5.471], [10.703, 6.067, 8.388], [5.587, 2.608, 6.371], [9.77, 8.317, 7.129], [5.053, 8.078, 3.889], [0.797, 0.808, 3.158], [3.446, 7.356, 6.7], [0.396, 1.81, 10.511], [10.494, 10.912, 0.872], [6.387, 9.544, 8.321], [7.473, 0.736, 6.884], [6.23, 7.015, 7.015], [10.266, 8.449, 9.983], [9.913, 5.904, 4.677], [4.812, 10.303, 1.816], [0.808, 3.042, 1.996], [1.441, 4.585, 10.51], [3.808, 2.864, 9.385], [9.262, 2.489, 7.394], [7.369, 7.423, 1.281], [2.665, 6.305, 3.35], [9.484, 3.69, 9.749], [0.948, 5.387, 6.28], [3.628, 4.098, 2.246], [0.58, 8.999, 2.724], [9.967, 8.13, 1.314], [8.653, 6.291, 6.767], [3.91, 0.223, 7.34], [0.903, 10.502, 5.555], [5.47, 2.672, 0.555], [6.152, 0.978, 9.127], [7.313, 4.11, 8.222], [8.725, 9.747, 8.453], [0.341, 7.817, 4.959], [6.843, 3.899, 2.528], [2.213, 6.412, 9.054], [8.805, 7.986, 3.486], [8.03, 9.813, 0.044], [3.628, 8.911, 8.981], [1.965, 10.361, 1.088], [2.832, 2.238, 5.904]], "Ta": [[10.366, 2.197, 8.981], [4.708, 10.088, 3.675], [7.486, 2.816, 6.859], [7.563, 10.72, 5.102], [8.168, 5.109, 9.715], [0.46, 6.105, 10.093], [6.905, 7.688, 3.114], [4.638, 5.98, 6.826], [7.941, 2.465, 2.92], [0.504, 9.178, 0.542], [7.788, 8.079, 7.505], [1.872, 4.773, 2.658], [10.67, 6.726, 6.404], [1.576, 3.611, 6.404], [10.573, 7.394, 3.275], [8.578, 8.03, 11.031], [4.41, 1.303, 5.767], [3.295, 4.658, 9.405], [5.315, 4.41, 1.313], [4.717, 10.353, 8.71], [10.779, 9.577, 8.397], [1.054, 1.307, 1.191]]}}, "run_times": ["melt and quench on the learned potential PET-MAD-S 1.6 (with VASP's single points, to correct its pressure), 6 runs (96 to 103 atoms): 3,615 to 8,979 s each on 4 vCPUs (AMD EPYC, Intel Xeon).", "r²SCAN+rVV10 relaxation in VASP, 6 runs (96 to 103 atoms): 744 to 1,745 s each on 16 vCPUs (AMD EPYC, Intel Xeon).", "r²SCAN response to a field in VASP, 4 runs (96 to 103 atoms): 1,293 to 2,293 s each on 16 vCPUs (AMD EPYC, Intel Xeon).", "r²SCAN response to a field in VASP (again, by damped steps, as the Born charges had missed their sum rule), 2 runs (96 to 102 atoms): 2,380 to 3,971 s each on 16 vCPUs (AMD EPYC).", "r²SCAN+rVV10 force constants in VASP, 4 runs (96 to 103 atoms): 422 to 758 s each on 16 vCPUs (AMD EPYC, Intel Xeon).", "r²SCAN+rVV10 elastic constants in VASP, 6 runs (96 to 103 atoms): 677 to 2,391 s each on 16 vCPUs (AMD EPYC, Intel Xeon).", "HSE06 levels in VASP, 4 runs (96 to 103 atoms): 196 to 231 s each on 16 vCPUs (AMD EPYC, Intel Xeon).", "r²SCAN optical spectrum in VASP, 4 runs (96 to 103 atoms): 623 to 961 s each on 16 vCPUs (AMD EPYC)."]}